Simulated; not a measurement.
{"formula": "ZnSnSbAs", "space_group": "Cc", "property": "point defect", "of": {"defect": "Sn vacancy"}, "method": {"name": "HSE06 supercell at one k-point, with the atoms held where r²SCAN+rVV10 left them after a search in PBEsol, and corrected for its size", "program": "VASP 6.6.1, with our DFT code for the band gap and the permittivities, and pydefect 0.10.1 for the correction"}, "notes": ["At a charge of −2 or above, the vacancy's holes can bond the anions around it in many ways. So further starting structures brought those anions together, or moved one towards the empty site. The most promising new structures, if any, were also relaxed in r²SCAN+rVV10, and count where it finds them clearly lower. A still lower one isn't ruled out.", "The remaining notes are on the crystal's structure and ground state.", "The ground state's two gaps alone don't show whether spin–orbit coupling has inverted the bands.", "With spin–orbit coupling a gap in r²SCAN+rVV10 is usually too narrow, unless the bands are inverted, so it needn't be nearer the real one than the gap without."], "caution": "Some of these results are doubtful; see the notes after them.", "structure": {"cell": {"a": 8.575, "b": 8.574, "c": 7.418, "beta": 125.18}, "sites": [["Zn", "4a", 0, 0.1393, 0], ["Sn", "4a", 0.025, 0.3851, 0.5], ["Sb", "4a", 0.1249, 0.1114, 0.7507], ["As", "4a", 0.1498, 0.3632, 0.2494]], "relaxed_in": "r²SCAN+rVV10", "starting_structure": "a calculated one from the Open Quantum Materials Database"}, "values": {"host_band_gap_eV": 0.51, "stable_charges": [0], "transition_levels": []}, "ground_state": {"method": "r²SCAN+rVV10", "program": "our DFT code", "energy_above_hull_meV_per_atom": 12, "magnetic_order": "none"}, "notes_on_the_results": {"notes": ["Charges from +2 to −4 were calculated, in a supercell of 48 atoms whose images lie 11.3 Å apart. There, at one mean-value k-point, away from Γ, VASP relaxed 42 defect structures with PBEsol, and then, with r²SCAN+rVV10, the best at each charge that the defect held. A relaxation stops, often at its first step in the second functional, once it is predicted to gain under 4 meV more in the first or 8 meV in the second, and that gain is counted. One that runs out of steps may have up to 50 meV left. The size correction (after Kumagai and Oba) uses a static permittivity of 14.4 to 17.0 by axis, from our DFT code's perturbation theory with r²SCAN. That functional gives this crystal a direct gap of only 0.19 eV, so the permittivity is a rough one, from a coarse k-mesh that avoids the points of high symmetry.", "VASP then ran HSE06 on four of the defect's structures and on the perfect cell, with the atoms held. Those are the states that were stable in r²SCAN or might become so, and the hybrid hasn't tested any other charge. The valence-band top is the perfect cell's highest level, moved by r²SCAN's step from its k-point to the true top, and the gap of 0.5 eV is HSE06's by our DFT code. These values leave out spin–orbit coupling, which narrows the ground state's gap by 0.11 eV.", "The defect is neutral at every Fermi level, with no level found in the gap. No positive state was found to be stable in the gap (though the crossing (+1/0) lies only 0.15 eV inside the valence band). No negative state was found to be stable in the gap.", "Counting from the valence-band top, the study from r²SCAN+rVV10's energies, in the same gap, has no level in the gap.", "At a charge of 0, one Sb atom nearby moves 2.4 Å, into the empty site, and then has 2 As at 2.69 Å and 1 Sb at 2.88 Å.", "At a charge of 0 it has in effect become Sb on Sn's site beside a vacancy of Sb. No barrier to that change was calculated, so a plain vacancy may persist, with other levels. Only the nearest neighbours are listed, so longer bonds may be left out.", "The remaining notes are on the crystal's structure and ground state.", "In r²SCAN+rVV10, a gap as narrow as this crystal's is often half the real one, or less."], "on_the_method": {"known_error": "This sort of defect wasn't checked systematically, but donors' levels deeper than 0.1 eV were 0.3 eV from measured ones on average, and anion vacancies' 0.5 eV."}}, "run_times": {"this_property": ["Our DFT code, r²SCAN single point, 2 runs (8 atoms): 11 s (45 k-points) and 29 s (180 k-points) on 4 vCPUs (AMD EPYC).", "Our DFT code, r²SCAN single point with band energies (8 atoms, 5×5×5 k-mesh, bands at 194 k-points): 17 s on 16 vCPUs (AMD EPYC).", "Our DFT code, r²SCAN single point with band energies, 2 runs (8 atoms, 5×5×5 k-mesh): 19 s (bands at 5 k-points) and 26 s (bands at 20 k-points) on 4 vCPUs (AMD EPYC).", "Our DFT code, HSE06 single point with band energies, 2 runs (8 atoms, 75 k-points): 2.2 min (bands at 3 k-points) and 3.0 min (bands at 5 k-points) on 16 vCPUs (AMD EPYC).", "Our DFT code, r²SCAN single point with band energies (8 atoms, 75 k-points, bands at 4 k-points): 13 s on 4 vCPUs (AMD EPYC).", "Our DFT code, r²SCAN DFPT permittivity and Born charges with their ground state (8 atoms, 36 k-points): 1.9 min on 16 vCPUs (AMD EPYC).", "Our DFT code, r²SCAN DFPT Γ-point phonons with their ground state (8 atoms, 36 k-points): 28 s on 16 vCPUs (AMD EPYC).", "pydefect, finite-size charge corrections, 43 runs: 2 to 3 s each on 4 vCPUs, summing to 90 s.", "Its runs, timed or not, include those on the perfect crystal, and the semilocal search for the defect's structures."]}}